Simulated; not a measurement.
{"series": "CHCO* → CHC* + O* on Rh(111)", "what_changes": "the layer that covers the face", "about": "These values are gathered from the members' own records, and the series may have further members that aren't given here. A pair of members is compared in the methods that have both. The methods disagree on it if two put it in opposite orders, each by more than any stated margin, and it's otherwise too close to tell if one is within that margin. Signs are counted likewise. A percentage is null where the mean size is within the margin. Agreement between methods doesn't show that they're right.", "quantities": [{"quantity": "the top above the reactants, in eV", "methods_and_checks": ["Plane-wave PAW DFT. rev-vdW-DF2 made the structures and vibrations, from starts that learned potentials proposed, and r²SCAN+rVV10, optB88-vdW and RPBE are single points on those structures. optB88-vdW is close kin to rev-vdW-DF2, so their agreement shows little. RPBE has no dispersion, so it binds large fragments too weakly, to the slab and to each other. A star marks what is adsorbed. Energies are electronic, with no zero-point energy unless they say so. PET-MAD ran with D3 dispersion. A covered cell keeps its whole layer, and no barrier to getting through that is counted. Against 15 barriers of small molecules on Ru, Rh, Ir and NiAl, derived from measurements (three are those of functionals that match molecular beams, one of them RPBE), the mean absolute error was 0.41 eV (46% of the mean size) in rev-vdW-DF2, 0.50 (55%) in r²SCAN+rVV10, 0.35 (39%) in optB88-vdW and 0.16 (18%) in RPBE. On average rev-vdW-DF2 put the 7 from the gas 0.56 eV (77%) too low, the 5 splittings on the surface 0.29 eV (31%) too low and the 3 recombinations 0.28 eV (22%) too high. In rev-vdW-DF2, 29 differences between them of over 0.2 eV (0.87 on average) were 58% off, and 86% had the right sign. So rev-vdW-DF2 missed our pass mark (0.2 eV and 25%, with differences under 50% off and 85% right in sign). RPBE met it. Trends between faces are barely tested. No measured case had a halogen, a precursor or a large ligand, or was on Mo or a silicide. That check is of clean faces. Among spectators only two values were checked, water's binding among O on Ru and CO's barrier to burning among O on Rh (with 0.44 of a layer, against the measured 0.5), and the mean absolute error was 0.18 eV (20% of the mean size) in rev-vdW-DF2, 0.33 (37%) in r²SCAN+rVV10, 0.18 (21%) in optB88-vdW and 0.27 (30%) in RPBE. These are too few for a pass."], "members": [{"member": "none", "rev-vdW-DF2": 1.83, "r²SCAN+rVV10": 1.81, "optB88-vdW": 1.88, "RPBE": 2.13}, {"member": "CH3C*, 6 in the cell, or 6.0 a nm²", "rev-vdW-DF2": 2.39, "r²SCAN+rVV10": 2.36, "optB88-vdW": 2.46, "RPBE": 2.64}, {"member": "O*, 6 in the cell, or 6.0 a nm²", "note": "Its own record lists doubts. ", "rev-vdW-DF2": 2.53, "r²SCAN+rVV10": 2.56, "optB88-vdW": 2.58, "RPBE": 2.76}], "agreement": {"margin": 0.05, "all methods but RPBE": {"on_each_member's_sign": {"agree": 3, "disagree": 0}, "on_each_pair's_order": {"agree": 3, "disagree": 0}}, "all methods": {"on_each_member's_sign": {"agree": 3, "disagree": 0}, "on_each_pair's_order": {"agree": 3, "disagree": 0}}, "r²SCAN+rVV10 against rev-vdW-DF2": {"on_each_member's_sign": {"agree": 3, "disagree": 0}, "on_each_pair's_order": {"agree": 3, "disagree": 0}, "mean_difference": -0.00667, "mean_absolute_difference_as_percent_of_the_mean_size": 1.2, "mean_absolute_difference_in_changes_between_members_as_percent_of_their_mean_size": 8.6}, "optB88-vdW against rev-vdW-DF2": {"on_each_member's_sign": {"agree": 3, "disagree": 0}, "on_each_pair's_order": {"agree": 3, "disagree": 0}, "mean_difference": 0.0567, "mean_absolute_difference_as_percent_of_the_mean_size": 2.5, "mean_absolute_difference_in_changes_between_members_as_percent_of_their_mean_size": 2.9}, "RPBE against rev-vdW-DF2": {"on_each_member's_sign": {"agree": 3, "disagree": 0}, "on_each_pair's_order": {"agree": 3, "disagree": 0}, "mean_difference": 0.26, "mean_absolute_difference_as_percent_of_the_mean_size": 11.6, "mean_absolute_difference_in_changes_between_members_as_percent_of_their_mean_size": 10.0}}}]}